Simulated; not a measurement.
{"formula": "RhSi", "space_group": "Pnma", "property": "plasma frequency and Fermi velocity", "method": {"name": "r²SCAN", "program": "Our DFT code and BoltzTraP2 26.3.1", "known_error": "In our tests on 28 metals, its plasma frequencies missed the measured ones by 13% in the median and were mostly too high, most of all in the magnets Fe and FeSn, at 1.7 and 2.6 times the measured."}, "caution": "Some of these results are doubtful; see the notes after them.", "values": {"plasma_frequency_eV": null, "rms_fermi_velocity_1e5_m_per_s": null, "resistivity_times_mean_free_path_1e-16_ohm_m2": null}, "structure": {"cell": {"a": 5.545, "b": 3.089, "c": 6.379}, "sites": [["Rh", "4c", 0.0021, 0.25, 0.2026], ["Si", "4c", 0.1838, 0.25, 0.5568]], "relaxed_in": "r²SCAN", "starting_structure": "a calculated one from the Materials Project"}, "ground_state": {"method": "r²SCAN", "program": "our DFT code", "energy_above_hull_meV_per_atom": 0, "magnetic_order": "none"}, "notes_on_the_results": {"notes": ["BoltzTraP2 interpolated the bands from 2097 irreducible k-points. The sums over the Fermi surface are at 300 K, without spin–orbit coupling. The plasma frequency is Drude's, unscreened. All electrons are taken to have one mean free path λ, which isn't calculated. Correlations that make electrons heavier are left out. The figures below failed a check, so they are only a guide, and aren't given as values.", "The plasma frequency is 3.35 eV along b, 2.27 along c and 1.25 along a, with a root mean square of 2.45. The root-mean-square velocity is 3.42 × 10⁵ m/s.", "The resistivity times λ is 16.9 × 10⁻¹⁶ Ω m² along b, 32.6 along c and 100 along a, with a harmonic mean of 30.1.", "These figures aren't quite converged: between the two densest k-meshes that were used, the lowest, the middle and the highest plasma frequency differ by 0.01, 0.10 and 0.15 eV, and their root mean square by 4%.", "These figures fail our check of the slopes at some points, where the interpolated ones are about 7% too shallow.", "The remaining notes are on the crystal's structure and ground state.", "Only estimates put some other structures of this formula higher, so one may still be lower. They rest partly on a stored DFT result in VASP's r²SCAN, shifted by a fit to the scale of our DFT code's r²SCAN, and partly on a structure that a learned potential relaxed, and DFT didn't."]}, "run_times": {"this_property": ["Our DFT code, r²SCAN single point with band energies (8 atoms, 396 k-points, bands at 126 k-points): 13 s on 4 vCPUs (AMD EPYC).", "Our DFT code, r²SCAN single point with band energies, 7 runs (8 atoms, 396 k-points): from 5 s (bands at 315 k-points) to 19 s (bands at 792 k-points) on 16 vCPUs, summing to 72 s.", "BoltzTraP2, band interpolation and Boltzmann transport, 4 runs (8 atoms, 4 bands): from 3 s (126 irreducible k-points) to 22 s (2,097 irreducible k-points) on 4 vCPUs (Intel Xeon), summing to 35 s.", "Together these used 22 vCPU-minutes."]}}